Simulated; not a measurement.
{"property": "capture of carriers at a defect's level", "host": "silicon", "formula": "Si", "space_group": "Fd-3m", "defect": "S on a site of Si next to an interstitial H", "symbol": "S_Si–H_i", "level": "(+1/0)", "series": ["Capture at the levels of S_Si–H_i in silicon", "Capture at the (+1/0) level of S_Si in silicon, alone and with a neighbouring defect", "Capture at the (+1/0) level of H_i in silicon, alone and with a neighbouring defect"], "method": "Every value is calculated by DFT, and not measured, in our plane-wave PAW DFT code. Each is under its method's name: the screened hybrid HSE06; DD-r²SCAN, which is r²SCAN with a share of 1/ε∞ = 0.089 of unscreened exact exchange; the middle-range hybrid HISS; or plain r²SCAN, whose gap is too narrow. The cell has 216 sites, on r²SCAN's lattice, with a shifted 2×2×2 k-mesh and smooth cutoffs centred on 480 eV (HSE06 and HISS) and 510 eV (DD-r²SCAN and r²SCAN). Each charge's start came from a search of many sites, shapes and spins in r²SCAN and HSE06, on an earlier build. HSE06 relaxed those starts. To find two states that a downhill path joins, one charge's structure is then given the other charge and relaxed. Each method relaxed both states at those spins, and followed each along the line through the minima, with closed shells kept unpolarised. Lower electronic states were searched for at both minima's structures, and not at the other points. The points take a looser SCF tolerance than the default, which moved a test's energy by under 0.2 meV. Where the carrier leaves its orbital on the defect, the difference of the two curves is extended as a straight line. Levels have Kumagai and Oba's correction (Phys. Rev. B 89, 195205), and count from that method's own band edges. Cross-sections follow Alkauskas, Yan and Van de Walle (Phys. Rev. B 90, 075202), on each method's anharmonic curves. All take HSE06's electron–phonon coupling with the bands within 26 meV of the edge, uncorrected for the cell's charge, and a point charge's Sommerfeld factor at HSE06's harmonic mean mass. That analysis is by our own code. There is no spin–orbit coupling, dispersion term, vibrational entropy or narrowing of the gap by vibrations.", "lab_check": {"result": "This kind missed most of the marks that were set before it was compared with measurements. Only its levels passed. The figures are HSE06's, mostly for Si, Ge and GaN, and no gate oxide or silicon nitride was checked.", "levels": "Passed in HSE06 and DD-r²SCAN, and missed in the other two. 55 of 57 were found, and missed by 0.13 eV on average (10% of the gap), and by up to 0.67. DD-r²SCAN's missed by 0.13, HISS's by 0.18 and r²SCAN's by 0.28. Differences within a host missed by 0.14 eV, which is 90% of their mean size, though those over 0.2 eV had the right sign in 93% of pairs. The only three in oxides (Ga₂O₃ and ZnO) were all about 0.4 eV too shallow (34 to 71% of their depth). HSE06's gaps of GaN and AlN are 8% too narrow, and the other hybrids' 5 to 16% too wide. Oxides' gaps may be further off.", "relaxation_energies": "Missed. 20 were too large by 0.17 eV on average (53% of the measured mean), as an offset and not a factor, and the other hybrids' were larger still. In GaN about 0.07 eV of that comes from how the measured ones are defined. Changes within a host were good to 28%, and those over 0.1 eV had the right sign in 96% of pairs. Ten phonon energies were 37% too low, largely as they leave out the ions beyond the cell.", "light": "Missed. All 16 energies were too low, by 0.45 eV on average (17%; DD-r²SCAN's missed by 12% and HISS's by 11%) and by up to 1.3 in ZnO, though changes over 0.2 eV within a host all had the right sign. Ten widths in GaN were within 11% on average, but their order was unreliable.", "cross_sections": "Missed badly. 30 of 44 got a value. The 16 that release under three times their relaxation energy were off by a median factor of 10, and by up to 10⁵. The other 14 were off by a median factor of about 6,000, and by up to 10¹⁰ or more, nearly all too low, as were all 7 at attractive centres.", "barriers": "Missed. The cross-sections' own had a value for only 11, which missed by 0.02 eV on average, or as much as their size. Of the 16 classical barriers on the curves, 8 were under 0.1 eV, and the rest were 0.12 to 2.3 eV. So a high barrier or a small cross-section here doesn't show that the real capture is slow."}, "known_error": "A random sample, of 69 levels of 25 defects, was repeated in HSE06 in a cell about twice as large, at one k-point. In gaps over 2 eV the levels moved by 0.3% of the gap on average, the relaxation energies by 1.5% of their mean and the barriers by 5% of theirs. In narrower gaps those were 1.3%, 7% and 27%, the last mostly in a few cases. Cross-sections typically moved under twofold, but at worst by over 10⁵ (in Ge). By the later, fuller set of those repeats, about one in nine distances between the minima, and one in seven Huang–Rhys factors, moved by 10% or more. Searching 26 crossings in all coordinates changed their barriers by about 20% of their mean, and lowered 5 by over 0.1 eV. In a small cell, VASP's HSE06 repeated 172 sums of the two relaxation energies to 0.3% of their mean in the wider gaps, and to 0.5% in the narrower. In one more it ended in another electronic state, and was 55% higher. A barrier that rests on an extended curve is rough. Searching 61 defects again, with three times the random moves, found a lower state at 7 of their 183 stable charges (4%).", "definitions": "Q is the mass-weighted distance along the straight line from the higher charge's minimum (x = 0) to the lower's (x = 1). A charge's relaxation energy is its energy at the other's structure above its own minimum. Its phonon energy is from the cell's curvature along Q about that minimum, and its Huang–Rhys factor counts the phonons in its relaxation. A barrier on the curves is the least classical energy at which the two states meet, with the carrier at its band's edge. Tunnelling or a crossing off the line can make a real activation energy far lower, and a repulsive centre's field adds to it. Marcus's is (released − λ)²/4λ, for the mean relaxation energy λ, where the two are within twofold. A capture is inverted if it releases more than the final charge's relaxation energy. Light's energies are vertical ones, between the level and that band's edge. They're given where they lie in the gap and both charges keep the carrier on the defect, and don't show that it glows. A width is at half height, for a Gaussian. It takes one vibration along the line for all those in the cell, and so is narrower than they would give wherever soft and stiff ones both take part. A cross-section is for direct capture by many phonons alone, into one final structure, and is the coefficient over √(3kT/m), with the density-of-states mass. It leaves out capture through excited or hydrogen-like states, other vibrations, Auger capture and light, so a real one can be far larger. The carrier is taken to be in its band, though many oxides trap holes by themselves. A host's atom between the sites, with an empty site beside it, has sometimes just swung aside by about 1 Å, with its bonds whole. A small v is a vacancy.", "notes_with_values_in_HSE06_unless_they_name_another_method": ["Some of these results are doubtful; see the notes after them."], "band_gap_eV": {"HSE06": 1.14, "DD-r²SCAN": 1.15, "HISS": 1.42, "r²SCAN": 0.77}, "level_above_valence_band_eV": {"HSE06": 1.1, "DD-r²SCAN": 1.04, "HISS": 1.39, "r²SCAN": 0.75}, "distance_between_the_minima_u½Å": {"HSE06": 0.54, "DD-r²SCAN": 0.6, "HISS": 0.52, "r²SCAN": 0.49}, "longest_move_of_an_atom_Å": {"HSE06": 0.03, "DD-r²SCAN": 0.03, "HISS": 0.03, "r²SCAN": 0.03}, "states": [{"charge": 1, "net_spin_μB": 0, "structure_in_HSE06": "One S lies on a 4-fold site of Si, with 3 Si at 2.32 Å. One H lies between the sites, with 1 Si at 1.52 Å. Those two atoms are 4.78 Å apart.", "relaxation_energy_eV": {"HSE06": 0.03, "DD-r²SCAN": 0.04, "HISS": 0.03, "r²SCAN": 0.02}, "phonon_energy_meV": {"HSE06": 29, "DD-r²SCAN": 29, "HISS": 30, "r²SCAN": 29}, "Huang_Rhys_factor": {"HSE06": 1.0, "DD-r²SCAN": 1.2, "HISS": 1.0, "r²SCAN": 0.82}}, {"charge": 0, "net_spin_μB": 1, "structure_in_HSE06": "One S lies on a 4-fold site of Si, with 3 Si at 2.34 Å. One H lies between the sites, with 1 Si at 1.52 Å. Those two atoms are 4.80 Å apart.", "relaxation_energy_eV": {"HSE06": 0.02, "DD-r²SCAN": 0.03, "HISS": 0.03, "r²SCAN": 0.02}, "phonon_energy_meV": {"HSE06": 27, "DD-r²SCAN": 27, "HISS": 28, "r²SCAN": 27}, "Huang_Rhys_factor": {"HSE06": 0.91, "DD-r²SCAN": 1.1, "HISS": 0.9, "r²SCAN": 0.76}}], "electron_capture": {"reaction": "S_Si–H_i(+1) + e⁻ → S_Si–H_i(0)", "centre": "attractive", "energy_released_eV": {"HSE06": 0.04, "DD-r²SCAN": 0.11, "HISS": 0.03, "r²SCAN": 0.02}, "barrier_rests_on_an_extended_curve_in": "HSE06, DD-r²SCAN, HISS and r²SCAN", "barrier_on_the_curves_eV": {"HSE06": 0.0, "DD-r²SCAN": 0.07, "HISS": 0.0, "r²SCAN": 0.0}, "Marcus's_barrier_eV": {"HSE06": 0.0, "DD-r²SCAN": 0.05, "HISS": 0.0, "r²SCAN": 0.0}, "emitted_light_eV": {"DD-r²SCAN": 0.08}, "its_width_at_0_K_eV": {"DD-r²SCAN": 0.06}, "absorbed_light_that_frees_the_carrier_eV": {"HSE06": 0.07, "DD-r²SCAN": 0.15, "HISS": 0.06}, "doubts_on_the_cross_section": "A value over 1.3e-13 cm² passes what s-wave scattering allows at 300 K, so it only shows that the capture is very fast.", "direct_multiphonon_cross_section_at_300_K_cm²": {"HSE06": 1.9e-13, "DD-r²SCAN": 1.2e-13, "HISS": 1.7e-13, "r²SCAN": 1.5e-13}, "its_range_among_the_hybrids_in_decades": 0.2, "in_HSE06": {"coupling_eV_per_u½Å": 0.057, "coupling_taken_at": "S_Si–H_i(0)", "Sommerfeld_factor_at_300_K": 7.4, "coefficient_at_300_K_cm³_per_s": 4e-06, "cross_section_cm²": {"150 K": 4e-13, "450 K": 1.2e-13}, "its_activation_energy_near_300_K_eV": -0.03}}, "hole_capture": {"reaction": "S_Si–H_i(0) + h⁺ → S_Si–H_i(+1)", "centre": "neutral", "energy_released_eV": {"HSE06": 1.1, "DD-r²SCAN": 1.04, "HISS": 1.39, "r²SCAN": 0.75}, "barrier_rests_on_an_extended_curve_in": "r²SCAN", "barrier_on_the_curves_eV": {"HSE06": "over 2.5", "DD-r²SCAN": "over 2.5", "HISS": "over 2.5", "r²SCAN": "over 2.5"}, "Marcus's_barrier_eV": {"HSE06": "over 2.5", "DD-r²SCAN": "over 2.5", "HISS": "over 2.5", "r²SCAN": "over 2.5"}, "emitted_light_eV": {"HSE06": 1.07, "DD-r²SCAN": 1.0, "HISS": 1.36, "r²SCAN": 0.73}, "its_width_at_0_K_eV": {"HSE06": 0.07, "DD-r²SCAN": 0.08, "HISS": 0.07, "r²SCAN": 0.07}, "absorbed_light_that_frees_the_carrier_eV": {"HSE06": 1.13, "DD-r²SCAN": 1.07, "HISS": 1.41, "r²SCAN": 0.77}, "doubts_on_the_cross_section": "In HSE06 the capture releases over three times its relaxation energy, where one vibration gives far too little, and other routes usually take over.", "direct_multiphonon_cross_section_at_300_K_cm²": {"HSE06": "under 1e-24", "DD-r²SCAN": "under 1e-24", "HISS": "under 1e-24", "r²SCAN": "under 1e-24"}, "in_HSE06": {"coupling_eV_per_u½Å": 0.0049, "coupling_taken_at": "S_Si–H_i(0)", "Sommerfeld_factor_at_300_K": 1.0}}, "agreement_between_methods": {"the_level_lies": {"in the gap's upper half": "HSE06, DD-r²SCAN, HISS and r²SCAN"}, "the_lower_barrier_on_the_curves_is": {"the electron's": "HSE06, DD-r²SCAN, HISS and r²SCAN"}, "the_electron's_capture_is": {"inverted": "HSE06, DD-r²SCAN, HISS and r²SCAN"}, "the_hole's_capture_is": {"inverted": "HSE06, DD-r²SCAN, HISS and r²SCAN"}, "range_of_λ_among_the_hybrids_as_percent_of_its_mean": 20}, "atoms_in_HSE06": {"orbital_that_takes_the_carrier": "By Löwdin's projections at x = 0.5 and one k-point, which can make like atoms differ, it has 10% on Si3 (mostly p), 10% on Si2 (mostly p), 7% on S1 (mostly s) and 7% on Si4 (mostly p), and 28% on the half of the atoms that is furthest from the defect.", "bonds_and_near_distances_that_change_most_Å_from_+1_to_0": ["Si15–Si4 2.373 → 2.354", "Si17–Si3 2.373 → 2.354", "Si16–Si4 2.373 → 2.354", "Si13–Si2 2.373 → 2.355", "Si3–Si18 2.373 → 2.355", "Si14–Si2 2.373 → 2.355"], "columns": "atom | place at x = 0, in Å from the defect's middle | move to x = 1, in Å | moments at x = 0 and 1, in μB", "nearest_atoms": ["S1 | 1.38 1.38 -1.38 | 0.02 0.02 -0.02 | 0.00 0.06", "H1 | -1.38 -1.38 1.38 | 0.01 0.01 -0.01 | 0.00 0.00", "Si1 | -0.51 -0.51 0.51 | 0.01 0.01 -0.01 | 0.00 0.01", "Si2 | 2.69 -0.03 -2.69 | 0.00 -0.03 0.00 | 0.00 0.08", "Si3 | 2.69 2.69 0.03 | 0.00 0.00 0.03 | 0.00 0.08", "Si4 | -0.03 2.69 -2.69 | -0.03 0.00 -0.01 | 0.00 0.08", "Si5 | -2.83 -2.83 0.05 | 0.01 0.01 0.00 | 0.00 0.00", "Si6 | -0.05 -2.83 2.83 | 0.00 0.01 -0.01 | 0.00 0.00", "Si7 | -2.83 -0.05 2.83 | 0.01 0.00 -0.01 | 0.00 0.00", "Si8 | -1.49 -1.49 -1.36 | 0.01 0.01 -0.01 | 0.00 0.00", "Si9 | 1.36 -1.49 1.49 | 0.01 0.01 -0.01 | 0.00 0.00", "Si10 | -1.49 1.36 1.49 | 0.01 0.01 -0.01 | 0.00 0.00", "Si11 | -1.43 -4.15 1.43 | 0.00 0.00 0.00 | 0.00 0.00", "Si12 | -1.43 -1.43 4.15 | 0.00 0.00 0.00 | 0.00 0.00", "Si13 | 4.00 -1.40 -1.27 | 0.00 -0.01 -0.01 | 0.00 0.02", "Si14 | 1.27 -1.40 -4.00 | 0.01 -0.01 0.00 | 0.00 0.02", "Si15 | -1.40 1.27 -4.00 | -0.01 0.01 0.00 | 0.00 0.02", "Si16 | -1.40 4.00 -1.27 | -0.01 0.00 -0.01 | 0.00 0.02", "Si17 | 4.00 1.27 1.40 | 0.00 0.01 0.01 | 0.00 0.02", "Si18 | 1.27 4.00 1.40 | 0.01 0.00 0.01 | 0.00 0.02"]}, "curves_in_HSE06": {"columns": "x | Q in u½Å | the cell's energy in eV above its own minimum, of S_Si–H_i(+1) | of S_Si–H_i(0). Brackets mark a point that the curve leaves out, as one charge's electrons are changing their state there or before it, and a dash one that wasn't obtained.", "points": ["-9.58 | -5.15 | 2.590 | –", "-6.97 | -3.75 | 1.394 | –", "-4.53 | -2.44 | 0.596 | (0.720)", "-2.18 | -1.17 | 0.139 | (0.241)", "0.00 | 0.00 | 0.000 | 0.025", "0.25 | 0.13 | 0.002 | 0.014", "0.50 | 0.27 | 0.007 | 0.006", "0.75 | 0.40 | 0.017 | 0.002", "1.00 | 0.54 | 0.030 | 0.000", "3.35 | 1.80 | 0.334 | 0.146", "5.74 | 3.09 | 0.981 | 0.611", "8.11 | 4.36 | 1.955 | 1.406", "10.58 | 5.69 | 3.324 | 2.604"]}, "host_crystal": {"primitive_cell_Å": ["0.0000 2.7221 -2.7221", "-2.7221 -2.7221 0.0000", "0.0000 2.7221 2.7221"], "supercell_matrix": [[-3, -6, -3], [-3, 0, 3], [-3, 0, -3]], "nearest_image_Å": 16.3, "means_over_directions_in_HSE06": {"optical_permittivity": 11.22, "static_permittivity": 11.2}, "masses_of_one_band_and_valley_in_HSE06": {"electron": {"density_of_states": 0.32, "harmonic_mean": 0.26}, "hole": {"density_of_states": 0.57, "harmonic_mean": 0.22}}}, "notes_on_the_results": {"notes_with_values_in_HSE06_unless_they_name_another_method": ["In HSE06, DD-r²SCAN, HISS and r²SCAN the carrier's orbital reaches across much of the cell, so its values may depend on the cell's size."]}, "run_times": ["HSE06 relaxation and search for lower electronic states in our DFT code, 3 runs (217 atoms): 40 to 48 s each on one H200.", "HSE06 in our DFT code: both charges' relaxations, the points of both curves, and the searches for lower electronic states (217 atoms): 443 s on one H200.", "HSE06 relaxation of the perfect supercell, and band edges in the primitive cell, in our DFT code (216 atoms): 28 s on one H200.", "HSE06 electron–phonon couplings with the band edges in our DFT code (217 atoms): 342 s on one H200.", "DD-r²SCAN in our DFT code: both charges' relaxations, the points of both curves, and the searches for lower electronic states (217 atoms): 619 s on one H200.", "DD-r²SCAN relaxation of the perfect supercell, and band edges in the primitive cell, in our DFT code (216 atoms): 21 s on one H200.", "HISS in our DFT code: both charges' relaxations, the points of both curves, and the searches for lower electronic states (217 atoms): 480 s on one H200.", "HISS relaxation of the perfect supercell, and band edges in the primitive cell, in our DFT code (216 atoms): 29 s on one H200.", "r²SCAN in our DFT code: both charges' relaxations, the points of both curves, and the searches for lower electronic states (217 atoms): 2,007 s on 32 vCPUs (AMD EPYC).", "r²SCAN relaxation of the perfect supercell, and band edges in the primitive cell, in our DFT code (216 atoms): 48 s on 32 vCPUs (AMD EPYC)."]}